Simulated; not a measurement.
{"material": "amorphous Si₆₃Y₂₅Al₁₂ oxynitride with 23% N", "nominal_atomic_percent": {"Al": 4.57, "N": 14.25, "O": 47.7, "Si": 23.97, "Y": 9.51}, "how_its_cells_were_made": "The learned potential PET-MAD-S 1.6 cooled 6 melts of about 99 atoms (starting temperature 3800 to 4300 K) at 83 to 95 K/ps, with its pressure corrected to DFT's, to 45% of their starting temperature, and then to 300 K in a few ps. VASP, in r²SCAN+rVV10 without spin, then relaxed each glass's atoms and volume at 0 K. Springs kept the hot anions from pairing. So fast a quench leaves more disorder than a real glass has, and the composition may really crystallise or unmix.", "cells": 6, "density": {"method": "The volume that VASP's r²SCAN+rVV10 gave after the learned potential's quench.", "known_error": "It was 4% from the measured density (root mean square) in 45 oxide glasses and dense films.", "g_per_cm3": 3.46}, "thermal_conductivity": {"method": "Calculated by the harmonic theory of Allen and Feldman, in r²SCAN+rVV10 without spin, by our plane-wave PAW DFT code. That relaxed each cell's atoms again at its volume, to 0.003 eV/Å, and found its force constants by perturbation theory, at 500 eV and Γ. They were interpolated to 4×4×4 wavevectors, with the long-ranged forces of the Born charges. A mode's diffusivity sums its couplings to the others by the heat flux, and we gave that sum's delta function a Gaussian's standard deviation of 1.4 to 1.5 meV, which is four spacings of the lower half of the modes. The modes have Bose–Einstein statistics, and the structure is frozen at every temperature. Anharmonicity, the long free paths of sound waves, any electrons' heat and a film's interfaces are left out.", "known_error": "It usually reads low, and it failed its check on films. For about 55 bulk oxide glasses at room temperature, it gave a median 0.8 of the measured value, and 0.65 to 1.1 for eight in ten. About a quarter of those were measured as diffusivities, which we multiplied by our own heat capacities. For 19 oxide and nitride films the median was 0.8 too, but that range was 0.5 to 1.6, and it predicted the changes between one laboratory's films no better than assuming none. In–Zn and In–Ga–Zn oxides read 0.45 to 0.75, and no oxide of Hf or Zr could be checked. Other temperatures are nearly unchecked, and the cold values can be much lower still, as Si₃N₄'s was at 100 K.", "numerical_tests": "In tests on three to fourteen oxide cells each, other k-points, a higher cutoff or HSE06 moved the value at 300 K by under 2%. Twice the atoms moved Al₂O₃'s by 2%, and SiO₂'s by −1 ± 8%. VASP's force constants, with our own sum, agreed within 3% in two cells.", "cautions": ["Some of these results are doubtful; see the notes after them."], "at_300_k_w_per_m_k": 0.884, "its_standard_error_over_the_cells": 0.02, "by_cell_at_300_k_w_per_m_k": {"1": 0.866, "2": 0.912, "3": 0.878, "4": 0.855, "5": 0.957, "6": 0.838}, "thermal_diffusivity_at_300_k_mm2_per_s": 0.423, "by_temperature_w_per_m_k": {"100 K": 0.414, "150 K": 0.592, "200 K": 0.721, "250 K": 0.814, "300 K": 0.884, "400 K": 0.978, "500 K": 1.04, "600 K": 1.07}, "notes_on_the_results": {"cautions": ["In cells 1 and 4, some interpolated modes away from Γ are imaginary, and are left out.", "In cell 1, halving or doubling the Gaussian changes the value at 100 K by 11%."]}}, "minimum_thermal_conductivity": {"method": "Cahill and Pohl's formula, for comparison, with the speeds of sound from Voigt's averages of VASP's r²SCAN+rVV10 elastic constants. For those a learned potential proposed how the ions follow a strain.", "known_error": "For about 75 oxides and nitrides, the value at 300 K was a median 1.0 times the measured one, and 0.7 to 1.6 for eight in ten. Such cells' Young's moduli average about a fifth under the measured ones, so the speeds are probably a tenth low.", "longitudinal_and_transverse_speeds_km_per_s": [6.74, 3.74], "at_300_k_w_per_m_k": 1.2, "at_high_temperature_w_per_m_k": 1.5}, "thermodynamics": {"method": "Our harmonic sums over the same r²SCAN+rVV10 modes of our DFT code, at constant volume.", "known_error": "They weren't checked against measurements. They leave out anharmonicity, expansion, the glass transition and the configurational entropy.", "heat_capacity_j_per_g_k": {"100 K": 0.21, "150 K": 0.338, "200 K": 0.445, "250 K": 0.533, "300 K": 0.605, "400 K": 0.709, "500 K": 0.777, "600 K": 0.822}, "vibrational_entropy_at_300_k_j_per_k_and_mole_of_atoms": 14.6, "zero_point_energy_mev_per_atom": 94.3}, "vibrations": {"method": "Our sums over the same harmonic r²SCAN+rVV10 modes and Allen–Feldman diffusivities of our DFT code, with the cells pooled. A participation ratio is 1 where all atoms share a mode's energy equally.", "known_error": "They weren't checked against measurements. In four cells of various glasses, VASP's wavenumbers agreed within about 5 cm⁻¹ (root mean square). So small a cell describes the lowest band poorly, and overstates a localised mode's participation ratio.", "columns": ["per cent of the modes", "their mean diffusivity in mm²/s", "per cent of the conductivity at 300 K", "their mean participation ratio at Γ", "per cent of the infrared intensity at Γ, by the Born charges of every cell"], "by_wavenumber_per_cm": {"0 to 100": [4.6, 0.878, 14.8, 0.2, 0.5], "100 to 200": [13.5, 0.565, 27.2, 0.33, 2.9], "200 to 300": [14.0, 0.442, 20.6, 0.44, 4.5], "300 to 400": [13.1, 0.382, 14.9, 0.45, 6.5], "400 to 500": [11.9, 0.34, 10.5, 0.42, 10.2], "500 to 600": [8.4, 0.275, 5.1, 0.37, 6.4], "600 to 700": [6.0, 0.217, 2.3, 0.27, 5.7], "700 to 800": [6.1, 0.169, 1.4, 0.21, 8.5], "800 to 900": [6.3, 0.136, 0.9, 0.16, 18.0], "900 to 1000": [7.2, 0.195, 1.2, 0.18, 16.8], "1000 to 1100": [6.2, 0.214, 0.8, 0.14, 14.6], "1100 to 1200": [2.3, 0.215, 0.3, 0.07, 4.3], "1200 to 1300": [0.4, 0.091, 0.0, 0.02, 1.1]}}, "dielectric_response": {"method": "Perturbation theory in r²SCAN+rVV10 by our DFT code, on a shifted 2×2×2 mesh, with the ions' part from the harmonic modes at Γ. One soft mode can dominate that part in a cell, so these are medians over every cell.", "known_error": "These weren't themselves checked against measurements. In 356 oxide cells both constants were a median 2% above those of a method in VASP, whose static constant erred by about 25% against measured oxides. That one was 1.6 to 1.8 times too high for five of nine films with much La or Zr, and only 0.4 to 0.6 of the four highest measured constants, those of Nb₂O₅, SrTa₂O₆, LaLuO₃ and a bismuth borate.", "electronic_dielectric_constant": 3.13, "static_dielectric_constant": 9.16, "mean_born_charges_e": {"Al": 2.78, "N": -2.24, "O": -1.94, "Si": 3.2, "Y": 3.69}}, "run_times": ["r²SCAN+rVV10 relaxation, perturbation theory with a field and Allen–Feldman sums in our DFT code, 6 runs (97 to 100 atoms): 360 to 427 s each on 16 vCPUs (AMD EPYC)."]}